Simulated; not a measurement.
{"formula": "Nd3WO6(BO3)", "space_group": "P6_3", "property": "refractive index and optical absorption", "method": {"name": "r²SCAN by independent particles, moved to HSE06's gap, without excitons, local fields, phonons or spin–orbit coupling", "program": "our DFT code"}, "notes": ["If p, d or f levels of W form a band edge, spin–orbit coupling mixes them, which can brighten a weak or forbidden transition, though not one that parity forbids. The 4f electrons of Nd are held in the core, so every transition from or to them is missing, and the real crystal can absorb light below these onsets.", "The onsets share the error of HSE06's gap. In our tests on 35 oxides of early transition metals to which it gave over 4 eV, HSE06's gap was always wider than the measured one, mostly an edge of absorption, by 1.0 eV on average.", "Coordinates of k are in the reciprocal axes of the conventional cell.", "The remaining notes are on the crystal's structure and ground state.", "Nd is calculated as trivalent, with its 4f electrons held in the core, so their moment and levels are left out. Its PAW file is pslibrary's, regenerated with an added f projector that was set by agreement with VASP.", "The gap in r²SCAN is usually too narrow, but the 4f levels that are left out, above all Pr's and Tb's, can really lie inside a wide gap, and make the real one narrower still.", "The ground state's values with spin–orbit coupling are our DFT code's without it, plus the changes that VASP finds in r²SCAN, since our DFT code can't add it with our PAW files that hold 4f electrons in the core."], "caution": "Some of these results are doubtful; see the notes after them.", "structure": {"cell": {"a": 8.709, "c": 5.532}, "sites": [["Nd", "6c", 0.0841, 0.3589, 0], ["W", "2b", "1/3", "2/3", 0.4588], ["B", "2a", 0, 0, 0.3425], ["O", "6c", 0.046, 0.1755, 0.3505], ["O", "6c", 0.1389, 0.621, 0.2329], ["O", "6c", 0.2003, 0.7288, 0.6615]], "relaxed_in": "r²SCAN", "starting_structure": "a calculated one from the Materials Project"}, "values": {"refractive_index_at_long_wavelengths": 2.02, "electronic_permittivity": 4.06, "refractive_index_at_589_nm": 2.06, "refractive_index_at_589_nm_by_polarisation": {"across c": 2.04, "along c": 2.08}, "birefringence_at_long_wavelengths": 0.032, "birefringence_at_589_nm": 0.038, "abbe_number": 36, "onset_of_direct_absorption_at_1_per_μm_eV": 5.07, "onset_above_band_gap_eV": 0.18, "onset_of_direct_absorption_at_10_per_μm_eV": 5.41, "direct_absorption_at_589_nm_per_μm": 0, "efficiency_of_an_ideal_solar_cell_0.5_μm_thick_by_direct_absorption_percent": 0.0}, "ground_state": {"method": "r²SCAN", "program": "our DFT code", "energy_above_hull_meV_per_atom": 0, "magnetic_order_without_4f_moments": "none"}, "notes_on_the_results": {"notes": ["Every transition is moved up by 1.08 eV, which makes the least direct gap 4.92 eV, as in HSE06. The band gap in HSE06 is 4.89 eV, and without phonons nothing is absorbed between the two.", "The transition across r²SCAN's least direct gap, at a point near k = (0, 0, 0.04), is forbidden or nearly so: its Kane energy 2|p|²/m is under 0.01 eV. The first transition at that point whose mean Kane energy is 1 eV or more lies 0.85 eV higher.", "The polarisations' onsets lie close together: their spread, from where one reaches 1 per μm to where all do, is 0.02 eV.", "Up to 12 eV, the mean ε₂, smoothed, has peaks of 4.5 at 6.1 eV and 6.4 at 9.4 eV.", "Spin–orbit coupling, which is left out, narrows the least direct gap by an estimated 0.07 eV, and may move the onsets by as much."], "on_the_method": {"known_error": "We have no test with 4f electrons held in the core, and in our tests on 54 other crystals with direct gaps over 1.2 eV, it missed the refractive index measured below the gap by 3% on average."}}, "run_times": {"this_property": ["Our DFT code, HSE06 single point with band energies (28 atoms, 36 k-points, bands at 4 k-points): 4.5 min on 16 vCPUs (AMD EPYC).", "Our DFT code, r²SCAN single point with independent-particle optics, 2 runs (28 atoms, 80 k-points): 59 s (1 k-point for the optics, 87 empty bands) and 16 min (120 empty bands) on 4 vCPUs (AMD EPYC).", "Together these used 2.3 vCPU-hours."]}}